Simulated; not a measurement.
{"formula": "AgInHfTe3", "space_group": "Cmcm", "property": "refractive index and optical absorption", "method": {"name": "r²SCAN with spin–orbit coupling, by independent particles, with the shift that would give HSE06's gap without the coupling, and without excitons, local fields or phonons", "program": "dft", "known_error": "In our tests it missed 15 measured gaps of compounds of Tl, Pb or Bi by 0.4 eV on average, mostly too low, and eight refractive indices were 4% too high."}, "notes": ["Each transition is smeared by 0.1 eV, which limits how well an onset is placed.", "The onsets share the error of HSE06's gap. In our tests on nine compounds of Cu with an early transition metal, HSE06 was usually too wide, by 0.3 eV on average, and in two such oxides of Ag it was within 0.25.", "The remaining notes are on the crystal's structure and ground state.", "The ground state's two gaps alone don't show whether spin–orbit coupling has inverted the bands.", "r²SCAN+rVV10 puts Cu's and Ag's filled d levels too high, so such a compound's gap is typically 0.6 to 1.1 eV too narrow, and can close."], "caution": "Some of these results are doubtful; see the notes after them.", "values": {"refractive_index_at_long_wavelengths": 4.48, "electronic_permittivity": 20.0, "refractive_index_at_589_nm": 4.3, "refractive_index_at_589_nm_by_polarisation": {"along a": 4.04, "along b": 4.44, "along c": 4.48}, "birefringence_at_long_wavelengths": 0.898, "birefringence_at_589_nm": 0.447, "abbe_number": null, "onset_of_direct_absorption_at_1_per_μm_eV": 0.39, "onset_above_band_gap_eV": 0.1, "onset_of_direct_absorption_at_10_per_μm_eV": 1.35, "direct_absorption_at_589_nm_per_μm": 43, "efficiency_of_an_ideal_solar_cell_0.5_μm_thick_by_direct_absorption_percent": 4.3}, "structure": {"cell": {"a": 4.139, "b": 14.832, "c": 11.01}, "sites": [["Ag", "4c", 0, 0.4539, 0.25], ["In", "4c", 0, 0.7539, 0.25], ["Hf", "4a", 0, 0, 0], ["Te", "4c", 0, 0.0776, 0.25], ["Te", "8f", 0, 0.3628, 0.036]], "relaxed_in": "r²SCAN+rVV10", "starting_structure": "a calculated one from the Open Quantum Materials Database"}, "ground_state": {"method": "r²SCAN+rVV10", "program": "dft", "energy_above_hull_meV_per_atom": 111, "magnetic_order": "none"}, "notes_on_the_results": {"notes": ["Every transition is moved up by 0.23 eV, which without the coupling would make the least direct gap 0.47 eV, as in HSE06. The coupling narrows r²SCAN's least direct gap by 0.08 eV, to 0.16 eV, which the shift makes 0.39 eV. It narrows r²SCAN's band gap by 0.09 eV, and the same change turns the 0.37 eV in HSE06 into 0.29 eV.", "Some polarisation reaches 1 per μm at 0.39 eV, and at 0.67 eV all of them do, a spread of 0.28 eV. By axis, it is first reached at 0.39 eV along a, 0.67 eV along b and 0.39 eV along c.", "Up to 7 eV, the mean ε₂, smoothed by 0.1 eV, has a peak of 18 at 2.3 eV.", "Light of 589 nm lies above the direct gap, so the index there is the real part of a complex one, which we haven't tested and which can change fast with the wavelength. The mean index doesn't rise from 656 nm to 486, where it is 4.67 and 3.77, so it has no Abbe number.", "Sunlight (AM1.5G) offers 69.0 mA/cm² above the band gap of 0.29 eV, of which a film 500 nm thick on a mirror, with no reflection at its front, absorbs 66.8 by direct transitions. With only the radiative loss of a perfect absorber with that gap, a film's efficiency would be 4.3%. That is as uncertain as the absorption near the edge.", "Without the coupling, by the same functional and shift, absorption would reach 1 per μm at 0.54 eV, which is 0.17 eV above its band gap of 0.37 eV; the spread between polarisations would be 0.25 eV; at 589 nm the absorption would be 46 per μm and the index 4.44; a film's efficiency would be 8.1%.", "The shift exceeds the unshifted direct gap with the coupling, so the strength of the absorption near the edge is uncertain."]}, "run_times": {"this_property": ["r²SCAN single point, 2 runs (12 atoms): 14 s (24 k-points) and 28 s (120 k-points) on 4 vCPUs (Intel Xeon).", "r²SCAN single point with band energies (12 atoms, 80 k-points, bands at 100 k-points): 37 s on 16 vCPUs (Intel Xeon).", "r²SCAN single point with band energies (12 atoms, 80 k-points, bands at 27 k-points): 38 s on 4 vCPUs (Intel Xeon).", "HSE06 single point with band energies, 2 runs (12 atoms, 81 k-points): 67 s (bands at 5 k-points) and 88 s (bands at 6 k-points) on 16 vCPUs (Intel Xeon).", "HSE06 single point (12 atoms, 81 k-points): 60 s on 16 vCPUs (Intel Xeon).", "r²SCAN+SOC single point with band energies (12 atoms, 81 k-points, with a search for the band edges over many further k-points): 43 s on 16 vCPUs (Intel Xeon).", "r²SCAN+SOC ground state and band symmetries (12 atoms, 144 k-points): 4.8 min on 16 vCPUs (Intel Xeon).", "r²SCAN+SOC single point with independent-particle optics (12 atoms, 192 k-points, 1,536-point k-mesh for the optics, 354 bands): 28 min on 16 vCPUs (Intel Xeon).", "r²SCAN single point with independent-particle optics (12 atoms, 192 k-points, 1,536-point k-mesh for the optics, 177 bands): 2.0 min on 16 vCPUs (Intel Xeon).", "r²SCAN single point with independent-particle optics (12 atoms, 120 k-points, 60-point k-mesh for the optics, 177 bands, k·p interpolation between the k-points): 2.8 min on 4 vCPUs (Intel Xeon).", "Together these used 11 vCPU-hours."]}}